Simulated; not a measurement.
{"formula": "Mg4Mo3O12", "space_group": "Pnma", "property": "vacancy", "of": {"defect": "Mg vacancy", "charge": 0}, "method": {"name": "r²SCAN+U (U = 2.7 eV on Mo) supercell, relaxed in a fixed cell", "program": "dft", "known_error": ""}, "notes": ["Only the neutral defect was calculated, though in a crystal with a gap a charged one may cost less.", "An element's sites are numbered in the order in which the structure lists them.", "The remaining notes are on the crystal's structure and ground state.", "The gap in r²SCAN+U may be too narrow, but a U on Mo or W can also open a gap in a crystal that is really a metal.", "r²SCAN+U can choose the wrong magnetic order, or give one to a crystal that really has none.", "A U can give moments to a compound with one d electron that really has none, as it does the metal SrVO₃, and VO₂, whose ions really pair."], "structure": {"cell": {"a": 5.145, "b": 10.599, "c": 17.074}, "sites": [["Mg", "4c", 0.0766, 0.25, 0.2495], ["Mg", "4c", 0.2775, 0.25, 0.6969], ["Mg", "8d", 0.2379, 0.0709, 0.5264], ["Mo", "4c", 0.2736, 0.25, 0.0548], ["Mo", "8d", 0.2163, 0.0343, 0.8329], ["O", "4c", 0.0611, 0.25, 0.5052], ["O", "4c", 0.3356, 0.25, 0.156], ["O", "8d", 0.0229, 0.6245, 0.2764], ["O", "8d", 0.0434, 0.623, 0.1201], ["O", "8d", 0.0815, 0.1154, 0.0362], ["O", "8d", 0.0838, 0.0045, 0.4227], ["O", "8d", 0.1757, 0.6215, 0.7916]], "relaxed_in": "r²SCAN+U (U = 2.7 eV on Mo)", "starting_structure": "a calculated one from the Materials Project"}, "values": {"formation_energy_with_its_atom_put_in_its_element_eV": null, "element_as": null, "change_of_net_moment_muB": null}, "ground_state": {"method": "r²SCAN+U", "program": "dft", "energy_above_hull_meV_per_atom": 58, "magnetic_order": "antiferromagnetic"}, "notes_on_the_results": {"notes": ["Its energy isn't settled. It changes the moments of atoms over 5.0 Å away by up to 0.4 μB, so the supercell has left the crystal's magnetic state. It changes how the orbitals are filled over 5.0 Å away, so the supercell has left the crystal's state. In a supercell of 152 atoms that repeats every 10.3 Å, the calculation gave 2.86 eV for the vacancy on Mg1, against hcp Mg (space group P6_3/mmc). The cell's net moment changed by 2.00 μB. A lone vacancy's energy in this crystal may be very different, so nothing here counts as a value. A learned potential (PET-OMat) gave DFT its first guess. Two further starting structures for DFT, on one of the sites, had a new bond between two of the vacancy's anions. Those gave no clearly lower form."]}, "run_times": {"this_property": ["Choice of a supercell: 1 s on 16 vCPUs (AMD EPYC).", "The learned potential PET-OMat, relaxations of a supercell with a vacancy (151 atoms, 3 defect positions): 4.7 min on 16 vCPUs (AMD EPYC).", "r²SCAN+U relaxation in a fixed cell, 17 runs (4 k-points, spin-polarised): from 3.5 min (151 atoms, 8 steps) to 15 min (151 atoms, 13 steps) on 16 vCPUs, summing to 2.3 h.", "r²SCAN+U single point, 2 runs (76 atoms, spin-polarised): 2.2 min (8 k-points) and 3.3 min (16 k-points) on 4 vCPUs.", "r²SCAN+U single point, 2 runs (151 atoms, 8 k-points, spin-polarised): 2.4 to 2.7 min each on 16 vCPUs (AMD EPYC).", "Together these used 39 vCPU-hours.", "Its runs, timed or not, include those on the perfect crystal, but not any shared ones behind its element's energy."]}}